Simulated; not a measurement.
{"formula": "CaMg6MnO8", "space_group": "P4/mmm", "property": "effective masses", "method": {"name": "r²SCAN+U without spin–orbit coupling or phonons, as the bare bands' conductivity masses, averaged over each edge's carriers at 300 K", "program": "The DFT code and BoltzTraP2 26.3.1", "known_error": "We have no test on magnets, whose masses depend strongly on the functional and the U."}, "notes": ["A carrier's mass is the harmonic mean over directions.", "The distance to the next band is the least at one k-point, among the states within 0.1 eV of the edge.", "The moments are held in their order, which a real crystal may have lost at 300 K. Another order, even of nearly the same energy, can halve or double a heavy mass.", "The calculated cell is nearly 16 copies of a smaller one. That folds the bands, so the next band can be the same one, brought from another wavevector.", "These masses can depend strongly on the U, and with the same U two codes differed by a quarter in one of our tests. Real carriers in such a crystal may hop as small polarons, which are left out.", "The remaining notes are on the crystal's structure and ground state.", "In our tests on oxides of divalent Mn or Ni, the gap in r²SCAN with a U was mostly too narrow, by up to 1.8 eV.", "r²SCAN+U can choose the wrong magnetic order, or give one to a crystal that really has none."], "caution": "The crystal's structure or ground state is in some doubt; see the notes after the results.", "values": {"electron_mass_mₑ": 0.36, "electron_masses_by_direction_mₑ": {"in the ab plane": 0.36, "along c": 0.35}, "electron_density_of_states_mass_mₑ": 0.35, "effective_density_of_conduction_states_at_300_K_per_cm3": 5.3e+18, "distance_to_the_next_conduction_band_of_its_spin_eV": 1.79, "hole_mass_mₑ": 2.1, "hole_masses_by_direction_mₑ": {"in the ab plane": 6.7, "along c": 0.9}, "hole_density_of_states_mass_mₑ": 4.6, "effective_density_of_valence_states_at_300_K_per_cm3": 2.5e+20, "distance_to_the_next_valence_band_of_its_spin_eV": 0.41}, "structure": {"cell": {"a": 4.354, "c": 8.642}, "sites": [["Ca", "1a", 0, 0, 0], ["Mg", "1c", 0.5, 0.5, 0], ["Mg", "1d", 0.5, 0.5, 0.5], ["Mg", "4i", 0, 0.5, 0.2548], ["Mn", "1b", 0, 0, 0.5], ["O", "2e", 0, 0.5, 0.5], ["O", "2f", 0, 0.5, 0], ["O", "2g", 0, 0, 0.2577], ["O", "2h", 0.5, 0.5, 0.2512]], "relaxed_in": "r²SCAN+U (U = 1.7 eV on Mn)", "starting_structure": "a calculated one from the Materials Project"}, "ground_state": {"method": "r²SCAN+U", "program": "dft", "energy_above_hull_meV_per_atom": 94, "magnetic_order": "antiferromagnetic"}, "notes_on_the_results": {"notes": ["The remaining notes are on the crystal's structure and ground state.", "Another structure of this formula, one from the Materials Project in space group P4/mmm too but with its atoms arranged differently, lies 19 meV per atom below the crystal."]}, "run_times": {"this_property": ["r²SCAN+U single point with band energies, 6 runs (32 atoms, 108 k-points, spin-polarised): from 17 s (bands at 29 k-points) to 3.2 min (bands at 320 k-points) on 16 vCPUs, summing to 7.2 min.", "BoltzTraP2, band interpolation and Boltzmann transport (32 atoms, 4 bands, 402 irreducible k-points): 11 s on 4 vCPUs (Intel Xeon).", "Together these used 1.9 vCPU-hours."]}}